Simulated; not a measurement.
{"formula": "InAl2As3", "space_group": "Cc", "property": "surface energy and band edges", "of": {"face": "(1 1 -1)", "terminations": ["As, with As at 0.09 Å and 2 Al at 0.47 Å beneath it as cut", "InAl, with 2 As at 0.37 Å beneath it as cut"]}, "method": {"name": "r²SCAN+rVV10 on a slab", "program": "dft"}, "notes": ["The cut breaks 7.2 Al–As (2.44 to 2.46 Å) and 3.6 In–As (2.61 to 2.63 Å) bonds per nm², for the two new faces together.", "The slab's two sides differ, so its energy and stress are their means, and any pair of numbers is in the order of the terminations.", "The slab is bare and stoichiometric. A learned potential (PET-OMat) chose its cut.", "The remaining notes are on the crystal's structure and ground state.", "The gap in r²SCAN+rVV10 is typically 20 to 30% too narrow, by our tests."], "caution": "Some of these results are doubtful; see the notes after them.", "values": {"mean_surface_energy_J_per_m2": null, "ionisation_energy_eV": null, "electron_affinity_eV": null}, "structure": {"cell": {"a": 7.094, "b": 12.304, "c": 7.09, "beta": 109.35}, "sites": [["In", "4a", 0, 0.0862, 0], ["Al", "4a", 0.0007, 0.2534, 0.5007], ["Al", "4a", 0.0006, 0.4172, 1], ["As", "4a", 0.1075, 0.4178, 0.3675], ["As", "4a", 0.1329, 0.2605, 0.8693], ["As", "4a", 0.1367, 0.0926, 0.3901]], "relaxed_in": "r²SCAN+rVV10", "starting_structure": "a calculated one from the Alexandria database", "slab": {"atoms": 36, "thickness_A": 15.7, "surface_cell": {"a": 7.1, "b": 8.2, "gamma": 106.8}}}, "ground_state": {"method": "r²SCAN+rVV10", "program": "dft", "energy_above_hull_meV_per_atom": 3, "magnetic_order": "none"}, "notes_on_the_results": {"notes": ["As cut, the slab has an electric field inside, from a polar cut or from charge that passes between its sides, and it wasn't relaxed. Another termination of this face needn't have one. Such a field tilts a slab's levels, and makes its energy depend on its thickness. So its figures are unreliable, and none is given as a value."], "on_the_method": {"known_error": "None applies, since it gives no value."}}, "run_times": {"this_property": ["The learned potential PET-OMat, first guess at the structure, which DFT may not use (12 atoms): 8 s on 4 vCPUs (Intel Xeon).", "The learned potential PET-OMat, screening and relaxations of candidate slabs, 5 runs (at most 128 atoms): from 70 s (1 face) to 5.9 min (14 faces) on 16 vCPUs (AMD EPYC), summing to 12 min.", "r²SCAN+rVV10 relaxation in a fixed cell (24 atoms, 9 k-points, cell with vacuum, 4 steps): 99 s on 4 vCPUs (Intel Xeon Platinum 8259CL).", "r²SCAN+rVV10 relaxation in a fixed cell, 3 runs (cell with vacuum, 5 steps): from 37 s (36 atoms, 9 k-points) to 1.8 min (96 atoms, 4 k-points) on 16 vCPUs (AMD EPYC), summing to 3.2 min.", "r²SCAN+rVV10 single point, 7 runs: from 13 s (12 atoms, 36 k-points) to 23 s (12 atoms, 45 k-points) on 4 vCPUs, summing to 2.3 min.", "r²SCAN+rVV10 single point, 19 runs: from 19 s (36 atoms, 9 k-points, cell with vacuum) to 2.6 min (36 atoms, 64 k-points, cell with vacuum) on 16 vCPUs (AMD EPYC), summing to 18 min.", "r²SCAN+rVV10 single point with band energies, 2 runs (cell with vacuum): 42 s (36 atoms, 9 k-points, bands at 20 k-points) and 3.5 min (96 atoms, 4 k-points, bands at 12 k-points) on 16 vCPUs (AMD EPYC).", "r²SCAN+rVV10 single point with band energies, 2 runs (12 atoms, bands at 1 k-point): 14 s (3×3×3 k-mesh) and 16 s (36 k-points) on 4 vCPUs (AMD EPYC).", "HSE06 single point with band energies (12 atoms, 36 k-points, bands at 2 k-points): 38 s on 16 vCPUs (AMD EPYC).", "HSE06 single point, 2 runs (cell with vacuum): 3.4 min (24 atoms, 4 k-points) and 19 min (60 atoms, 2 k-points) on 16 vCPUs (AMD EPYC).", "Together these used 16 vCPU-hours.", "These runs were for 8 cuts of its faces together."]}}